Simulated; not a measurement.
{"formula": "CaNi2RhB", "space_group": "P4/mmm", "property": "plasma frequency and Fermi velocity", "method": {"name": "r²SCAN", "program": "The DFT code and BoltzTraP2 26.3.1", "known_error": "In our tests on 28 metals, its plasma frequencies missed the measured ones by 13% in the median and were mostly too high, most of all in the magnets Fe and FeSn, at 1.7 and 2.6 times the measured."}, "notes": ["BoltzTraP2 interpolated the bands from 1794 irreducible k-points. The sums over the Fermi surface are at 300 K, without spin–orbit coupling. The plasma frequency is Drude's, unscreened. All electrons are taken to have one mean free path λ, which isn't calculated. Correlations that make electrons heavier are left out."], "values": {"plasma_frequency_eV": 2.41, "rms_fermi_velocity_1e5_m_per_s": 5.67, "resistivity_times_mean_free_path_1e-16_ohm_m2": 51.6, "lowest_plasma_frequency_eV": 2.12, "highest_plasma_frequency_eV": 2.9, "resistivity_times_mean_free_path_along_best_axis_1e-16_ohm_m2": 35.8, "resistivity_times_mean_free_path_along_worst_axis_1e-16_ohm_m2": 66.2}, "structure": {"cell": {"a": 3.979, "c": 4.135}, "sites": [["Ca", "1a", 0, 0, 0], ["Ni", "2e", 0, 0.5, 0.5], ["Rh", "1c", 0.5, 0.5, 0], ["B", "1d", 0.5, 0.5, 0.5]], "relaxed_in": "r²SCAN", "starting_structure": "a calculated one from the Alexandria database"}, "ground_state": {"method": "r²SCAN", "program": "dft", "energy_above_hull_meV_per_atom": 73, "magnetic_order": "none"}, "notes_on_the_results": {"notes": ["The plasma frequency is 2.12 eV in the ab plane and 2.90 along c, with a root mean square of 2.41. On their own k-mesh, these sums have 0.090 states per eV and atom at the Fermi level.", "The resistivity times λ is 66.2 × 10⁻¹⁶ Ω m² in the ab plane and 35.8 along c, with a harmonic mean of 51.6."]}, "run_times": {"this_property": ["r²SCAN single point with band energies, 5 runs (5 atoms, 686 k-points): from 9 s (bands at 115 k-points) to 13 s (bands at 320 k-points) on 4 vCPUs (AMD EPYC), summing to 57 s.", "r²SCAN single point with band energies, 2 runs (5 atoms, 686 k-points): 6 s (bands at 693 k-points) and 10 s (bands at 1,794 k-points) on 16 vCPUs (AMD EPYC).", "BoltzTraP2, band interpolation and Boltzmann transport, 4 runs (5 atoms, 4 bands): from 7 s (115 irreducible k-points) to 34 s (1,794 irreducible k-points) on 4 vCPUs (AMD EPYC), summing to 58 s.", "Together these used 12 vCPU-minutes."]}}